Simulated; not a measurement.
{"series": "Ag adatoms on Al(111), under strain", "what_changes": "the biaxial strain", "about": "These values are gathered from the members' own records, and the series may have further members that aren't given here. A pair of members is compared in the methods that have both. The methods disagree on it if two put it in opposite orders, each by more than any stated margin, and it's otherwise too close to tell if one is within that margin. Signs are counted likewise. A percentage is null where the mean size is within the margin. Agreement between methods doesn't show that they're right.", "quantities": [{"quantity": "barrier for hopping, in the easiest direction, in eV", "methods_and_checks": [{"for": ["3% of biaxial compression", "1.5% of biaxial compression", "1.5% of biaxial tension", "3% of biaxial tension"], "about": "Plane-wave PAW in the DFT code. Sites and paths were searched on a learned potential that was corrected to each member's first method, and were converged in every semilocal one, while any hybrid's values are single points. A barrier for hopping is the highest saddle on the lowest route that was found from the adatom's lowest site to a copy of it, less that site's energy. On flat faces, mostly of metals, r²SCAN+rVV10's barriers have a median error of 26% against 87 measurements, which misses our mark of 20%. No strained, capped, alloyed or partly covered metal was among them."}, {"for": ["no strain"], "about": "Plane-wave PAW in the DFT code. Sites and paths were searched on a learned potential that was corrected to each member's first method, and were converged in every semilocal one, while any hybrid's values are single points. A barrier for hopping is the highest saddle on the lowest route that was found from the adatom's lowest site to a copy of it, less that site's energy. On flat faces, mostly of metals, r²SCAN+rVV10's barriers have a median error of 26% against 87 measurements, which misses our mark of 20%."}], "members": [{"member": "3% of biaxial compression", "r²SCAN+rVV10": 0.069, "PBEsol": 0.058, "RPBE": 0.061}, {"member": "1.5% of biaxial compression", "r²SCAN+rVV10": 0.07, "PBEsol": 0.06, "RPBE": 0.065}, {"member": "no strain", "r²SCAN+rVV10": 0.076, "PBEsol": 0.067, "RPBE": 0.075}, {"member": "1.5% of biaxial tension", "r²SCAN+rVV10": 0.079, "PBEsol": 0.061, "RPBE": 0.073}, {"member": "3% of biaxial tension", "r²SCAN+rVV10": 0.068, "PBEsol": 0.047, "RPBE": 0.072}], "agreement": {"margin": 0.02, "all methods": {"on_each_member's_sign": {"agree": 5, "disagree": 0}, "on_each_pair's_order": {"agree": 0, "disagree": 0, "too_close_to_tell": 10}}, "PBEsol against r²SCAN+rVV10": {"on_each_member's_sign": {"agree": 5, "disagree": 0}, "on_each_pair's_order": {"agree": 0, "disagree": 0, "too_close_to_tell": 10}, "mean_difference": -0.0138, "mean_absolute_difference_as_percent_of_the_mean_size": 19.1, "mean_absolute_difference_in_changes_between_members_as_percent_of_their_mean_size": null}, "RPBE against r²SCAN+rVV10": {"on_each_member's_sign": {"agree": 5, "disagree": 0}, "on_each_pair's_order": {"agree": 0, "disagree": 0, "too_close_to_tell": 10}, "mean_difference": -0.0032, "mean_absolute_difference_as_percent_of_the_mean_size": 6.6, "mean_absolute_difference_in_changes_between_members_as_percent_of_their_mean_size": null}}}, {"quantity": "adsorption energy, in eV", "methods_and_checks": ["Plane-wave PAW in the DFT code. Sites and paths were searched on a learned potential that was corrected to each member's first method, and were converged in every semilocal one, while any hybrid's values are single points. An adsorption energy is from the clean slab and the free atom, and is negative where the atom binds. Against 26 measured adsorption energies of metal atoms, nearly all on metals, r²SCAN+rVV10's median error is 26% (0.53 eV; always guessing the measured median gives 15%), and it binds too strongly in 21. That misses our mark of 10%."], "members": [{"member": "3% of biaxial compression", "r²SCAN+rVV10": -2.208, "PBEsol": -2.337, "RPBE": -1.629}, {"member": "1.5% of biaxial compression", "r²SCAN+rVV10": -2.367, "PBEsol": -2.482, "RPBE": -1.754}, {"member": "no strain", "r²SCAN+rVV10": -2.394, "PBEsol": -2.504, "RPBE": -1.758}, {"member": "1.5% of biaxial tension", "r²SCAN+rVV10": -2.44, "PBEsol": -2.559, "RPBE": -1.823}, {"member": "3% of biaxial tension", "r²SCAN+rVV10": -2.492, "PBEsol": -2.596, "RPBE": -1.819}], "agreement": {"margin": 0.02, "all methods": {"on_each_member's_sign": {"agree": 5, "disagree": 0}, "on_each_pair's_order": {"agree": 8, "disagree": 0, "too_close_to_tell": 2}}, "PBEsol against r²SCAN+rVV10": {"on_each_member's_sign": {"agree": 5, "disagree": 0}, "on_each_pair's_order": {"agree": 10, "disagree": 0}, "mean_difference": -0.115, "mean_absolute_difference_as_percent_of_the_mean_size": 4.8, "mean_absolute_difference_in_changes_between_members_as_percent_of_their_mean_size": 9.2}, "RPBE against r²SCAN+rVV10": {"on_each_member's_sign": {"agree": 5, "disagree": 0}, "on_each_pair's_order": {"agree": 8, "disagree": 0, "too_close_to_tell": 2}, "mean_difference": 0.624, "mean_absolute_difference_as_percent_of_the_mean_size": 26.2, "mean_absolute_difference_in_changes_between_members_as_percent_of_their_mean_size": 32.9}}}, {"quantity": "barrier for exchange with a surface atom, in eV", "methods_and_checks": ["Plane-wave PAW in the DFT code. Sites and paths were searched on a learned potential that was corrected to each member's first method, and were converged in every semilocal one, while any hybrid's values are single points. In an exchange the adatom takes a surface atom's place, and that atom becomes the adatom. On flat faces, mostly of metals, r²SCAN+rVV10's barriers have a median error of 26% against 87 measurements, which misses our mark of 20%. No strained, capped, alloyed or partly covered metal was among them."], "members": [{"member": "1.5% of biaxial tension", "r²SCAN+rVV10": 0.679, "PBEsol": 0.57, "RPBE": 0.586}, {"member": "3% of biaxial tension", "r²SCAN+rVV10": 0.516, "PBEsol": 0.409, "RPBE": 0.411}], "agreement": {"margin": 0.02, "all methods": {"on_each_member's_sign": {"agree": 2, "disagree": 0}, "on_each_pair's_order": {"agree": 1, "disagree": 0}}, "PBEsol against r²SCAN+rVV10": {"on_each_member's_sign": {"agree": 2, "disagree": 0}, "on_each_pair's_order": {"agree": 1, "disagree": 0}, "mean_difference": -0.108, "mean_absolute_difference_as_percent_of_the_mean_size": 18.1, "mean_absolute_difference_in_changes_between_members_as_percent_of_their_mean_size": 1.2}, "RPBE against r²SCAN+rVV10": {"on_each_member's_sign": {"agree": 2, "disagree": 0}, "on_each_pair's_order": {"agree": 1, "disagree": 0}, "mean_difference": -0.099, "mean_absolute_difference_as_percent_of_the_mean_size": 16.6, "mean_absolute_difference_in_changes_between_members_as_percent_of_their_mean_size": 7.4}}}]}